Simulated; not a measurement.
{"material": "Fm-3m TaN(100) on Pm-3m LiTl(100)", "family": "joints between two conductors", "design": {"substrate": "LiTl", "film": "TaN Fm-3m", "fit": 1}, "method": "One abrupt interface between two stoichiometric slabs in vacuum, at 0 K, with the film strained to the substrate. Indices are on the axes of each space group's standard setting. Each crystal was relaxed beforehand in r²SCAN+rVV10 in VASP. The learned potential PET-MAD ranked its faces and endings, and with D3 chose the arrangement, and but for magnetic metals and some other magnets set the film's thinning and inner displacements and each slab's far face, which DFT holds as they are. r²SCAN+rVV10 in our DFT code (PAW, 480 eV, dipole correction) relaxed up to 6 Å on each side of the interface, and the same atoms of each slab alone, for up to three pairs of endings. The values are those of the pair with the highest work of separation less the cost of its two cuts, which is the potential's less what the bare slabs gain in DFT.", "check_against_measurements": {"summary": "The works were compared with published values for 30 pairs. The 6 pairs of solid elements, whose values rest on estimated surface energies, were 0.27 J/m² off (root mean square), but the 24 of a metal on a carbide, nitride or boride, mostly measured as liquid drops and then raised by 28% (the median by which the solid metals' calculated surface energies exceed their liquids' measured surface tensions), were 1.3 J/m² too high on average, and their differences hardly beat predicting none (1.15 against 1.26 J/m²). The work functions of 41 faces, nearly all of elements, were 0.31 eV off, and 0.11 eV too low on average. Works between other compounds, and the distance, are unchecked. About a fifth of the library was added after this comparison: most of its magnets, ordered alloys and semimetals, every crystal of over 24 atoms, and those with Pr, Nd or a noble gas.", "properties": {"work of separation": {"bar": "missed, with an error in a change of 1.18 J/m², against a bar of 0.45 and 1.44 for predicting no change", "least_change_taken_as_resolved": "1.45 J/m²"}, "contact potential": {"bar": "missed, with an error in a change of 0.41 eV, against a bar of 0.30 and 0.82 for predicting no change", "least_change_taken_as_resolved": "0.45 eV"}}}, "warnings": ["Nothing tests how far the two crystals would react in time, or whether this interface could be grown. Other faces, endings or oxygen contents can give very different values."], "substrate": {"formula": "LiTl", "space_group": "Pm-3m", "lattice_lengths_A": [3.43, 3.43, 3.43], "face": "(100)", "cells_in_the_ending": 1, "outer_planes_before_relaxing": "Li, Tl at 1.7 Å", "on_the_relaxed_bare_face": "each element's outermost atom lies at a depth of 0.0 Å for Li and 1.4 Å for Tl", "bare_work_function_eV": 2.62}, "film": {"formula": "TaN", "space_group": "Fm-3m", "lattice_lengths_A": [4.389, 4.389, 4.389], "face": "(100)", "cells_in_the_ending": 1, "outer_planes_before_relaxing": "TaN, TaN at 2.2 Å", "on_the_relaxed_bare_face": "each element's outermost atom lies at a depth of 0.0 Å for N and 0.4 Å for Ta", "note": "The lattice lengths are the unstrained crystal's, and the bare levels the strained film's.", "bare_work_function_eV": 3.15}, "fit": "5 cells of TaN(100) on 4 of LiTl(100), with [031] along [010], in 47.1 Å² and 92 atoms; the film is strained by −1.1% and −1.1% in the plane and +0.8% along its normal", "values": {"work_of_separation_J_per_m2": 1.17, "shortest_distance_across_A": 2.01, "contact_potential_eV": 0.53}, "standard_errors": {"work_of_separation_J_per_m2": 0.01, "contact_potential_eV": 0.6, "shortest_distance_across_A": 0.49}, "definitions": {"work_of_separation_J_per_m2": "The energy to part the interface into two relaxed slabs, with the film still strained.", "shortest_distance_across_A": "The shortest distance between an atom of the substrate and one of the film.", "contact_potential_eV": "The film's work function less the substrate's, on the bare faces that join.", "standard_errors": "Rough allowances for tied endings, a field in a slab, charge in r²SCAN's bands or a semimetal's gap on the k-mesh. They aren't statistical, and leave out the method's own error."}, "search": ["the learned potential PET-MAD, with D3's dispersion, relaxed 32 placings of 2 pairs of endings, and has a work of separation of 1.17 J/m² for this one", "LiTl ends, before relaxing and in one cell of its face, in Li, Tl at 1.7 Å", "TaN ends, before relaxing and in one cell of its face, in TaN, TaN at 2.2 Å"], "other_endings": ["in the same DFT with LiTl ending in Tl, Li at 1.7 Å, which ranks 0.01 J/m² behind: contact potential −0.67 eV and work of separation 1.19 J/m², with a bare work function of 3.81 eV for LiTl and N–Tl nearest across (its joined cell's furthest atom, of N, moved 0.45 Å)", "another pair of endings ties with the first, in this ranking or in the potential's alone, so its values could have come first"], "bonding": "shortest distance across 2.01 Å (N–Li, the film's atom first); contacts within 1.17 times their covalent radii and 0.7 Å of both atoms' shortest: N–Li 8.5 per nm² at 2.01 Å", "structure": {"cell_A": [[6.86, 0.0, 0.0], [0.0, 6.86, 0.0], [0.0, 0.0, 40.32]], "symbols": "Tl Li Tl Li Tl Li Tl Li Tl Li Tl Li Tl Li Tl Li Tl Li Tl Li Tl Li Tl Li Tl Li Tl Li Tl Li Tl Li Ta N Ta N Ta N Ta N Ta N Ta N Ta N Ta N Ta N Ta N Ta N Ta N Ta N Ta N Ta N Ta N Ta N Ta N Ta N Ta N Ta N Ta N Ta N Ta N Ta N Ta N Ta N Ta N Ta N Ta N", "substrate_atoms": 32, "positions_from_the_learned_potential_A": [[1.71, 1.7, 7.45], [0.0, 6.85, 9.32], [1.71, 1.71, 10.89], [0.0, 0.0, 12.6], [1.71, 1.71, 14.32], [6.84, 0.01, 15.99], [1.71, 1.68, 17.55], [6.72, 6.14, 19.4], [1.71, 5.13, 7.45], [0.0, 3.43, 9.32], [1.71, 5.14, 10.89], [0.0, 3.43, 12.6], [1.71, 5.14, 14.32], [6.83, 3.41, 16.03], [1.74, 5.13, 17.66], [0.73, 3.23, 19.4], [5.14, 1.7, 7.45], [3.43, 6.85, 9.32], [5.14, 1.71, 10.89], [3.43, 0.0, 12.6], [5.14, 1.71, 14.32], [3.44, 0.04, 15.98], [5.18, 1.71, 18.35], [2.8, 0.16, 19.39], [5.14, 5.13, 7.45], [3.43, 3.43, 9.32], [5.14, 5.14, 10.89], [3.43, 3.43, 12.6], [5.14, 5.14, 14.32], [3.47, 3.41, 16.01], [5.12, 5.21, 17.56], [3.65, 4.06, 19.39], [2.42, 0.32, 32.5], [3.11, 2.38, 32.87], [3.13, 2.39, 30.56], [2.44, 0.34, 30.3], [2.4, 0.32, 28.07], [3.08, 2.38, 28.31], [3.1, 2.38, 26.09], [2.44, 0.31, 25.76], [2.43, 0.31, 23.54], [3.11, 2.38, 23.83], [3.15, 2.3, 21.58], [2.46, 0.3, 21.3], [3.79, 4.43, 32.5], [4.48, 6.49, 32.87], [4.5, 6.51, 30.56], [3.81, 4.45, 30.3], [3.77, 4.44, 28.07], [4.45, 6.5, 28.31], [4.49, 6.48, 26.09], [3.8, 4.43, 25.76], [3.79, 4.43, 23.54], [4.49, 6.49, 23.82], [4.57, 6.5, 21.58], [3.8, 4.41, 21.3], [6.54, 5.81, 32.5], [0.36, 1.01, 32.87], [0.38, 1.02, 30.56], [6.55, 5.82, 30.3], [6.52, 5.81, 28.07], [0.34, 1.01, 28.31], [0.39, 1.01, 26.09], [6.55, 5.82, 25.76], [6.56, 5.81, 23.54], [0.38, 1.0, 23.83], [0.37, 1.08, 21.58], [6.58, 5.82, 21.31], [1.05, 3.06, 32.5], [1.74, 5.12, 32.87], [1.75, 5.14, 30.56], [1.07, 3.08, 30.3], [1.03, 3.07, 28.07], [1.71, 5.12, 28.31], [1.74, 5.12, 26.09], [1.05, 3.07, 25.76], [1.06, 3.07, 23.54], [1.74, 5.12, 23.81], [1.76, 5.12, 21.54], [1.06, 3.08, 21.31], [5.17, 1.69, 32.5], [5.85, 3.75, 32.87], [5.87, 3.76, 30.56], [5.18, 1.71, 30.3], [5.14, 1.69, 28.07], [5.82, 3.75, 28.31], [5.86, 3.77, 26.09], [5.18, 1.7, 25.78], [5.18, 1.69, 23.59], [5.86, 3.75, 23.83], [5.8, 3.73, 21.58], [5.19, 1.68, 21.33]], "relaxed_positions_A": [[1.71, 1.7, 7.45], [0.0, 6.85, 9.32], [1.71, 1.71, 10.89], [0.0, 0.0, 12.6], [1.71, 1.71, 14.32], [6.84, 0.01, 15.86], [1.72, 1.68, 17.4], [6.74, 6.28, 19.18], [1.71, 5.13, 7.45], [0.0, 3.43, 9.32], [1.71, 5.14, 10.89], [0.0, 3.43, 12.6], [1.71, 5.14, 14.32], [6.84, 3.41, 15.88], [1.72, 5.14, 17.44], [0.59, 3.27, 19.18], [5.14, 1.7, 7.45], [3.43, 6.85, 9.32], [5.14, 1.71, 10.89], [3.43, 0.0, 12.6], [5.14, 1.71, 14.32], [3.44, 0.02, 15.85], [5.15, 1.72, 17.69], [2.91, 0.12, 19.17], [5.14, 5.13, 7.45], [3.43, 3.43, 9.32], [5.14, 5.14, 10.89], [3.43, 3.43, 12.6], [5.14, 5.14, 14.32], [3.45, 3.41, 15.87], [5.14, 5.18, 17.4], [3.6, 3.96, 19.16], [2.4, 0.3, 32.53], [3.08, 2.36, 32.9], [3.1, 2.37, 30.6], [2.41, 0.32, 30.34], [2.37, 0.3, 28.1], [3.05, 2.36, 28.34], [3.13, 2.38, 26.11], [2.45, 0.32, 25.7], [2.42, 0.31, 23.49], [3.12, 2.38, 23.8], [3.1, 2.33, 21.56], [2.46, 0.31, 21.12], [3.77, 4.42, 32.53], [4.46, 6.48, 32.9], [4.47, 6.49, 30.6], [3.79, 4.43, 30.34], [3.75, 4.42, 28.1], [4.43, 6.48, 28.34], [4.5, 6.49, 26.11], [3.82, 4.43, 25.7], [3.8, 4.44, 23.49], [4.48, 6.5, 23.8], [4.54, 6.47, 21.56], [3.8, 4.41, 21.11], [6.51, 5.79, 32.53], [0.34, 0.99, 32.9], [0.36, 1.0, 30.6], [6.53, 5.81, 30.34], [6.49, 5.79, 28.1], [0.31, 0.99, 28.34], [0.4, 1.01, 26.11], [6.56, 5.81, 25.7], [6.55, 5.79, 23.49], [0.36, 0.99, 23.8], [0.4, 1.06, 21.56], [6.56, 5.83, 21.13], [1.02, 3.04, 32.53], [1.71, 5.1, 32.9], [1.73, 5.12, 30.6], [1.04, 3.06, 30.34], [1.0, 3.05, 28.1], [1.68, 5.11, 28.34], [1.76, 5.12, 26.11], [1.07, 3.06, 25.7], [1.07, 3.06, 23.49], [1.74, 5.12, 23.78], [1.75, 5.12, 21.49], [1.04, 3.07, 21.12], [5.14, 1.67, 32.53], [5.83, 3.73, 32.9], [5.84, 3.75, 30.6], [5.16, 1.69, 30.34], [5.12, 1.68, 28.1], [5.8, 3.73, 28.34], [5.88, 3.76, 26.11], [5.19, 1.69, 25.75], [5.17, 1.69, 23.54], [5.87, 3.74, 23.8], [5.81, 3.77, 21.56], [5.18, 1.69, 21.24]], "largest_force_eV_per_A": 0.065}, "run_times": ["structure search with the learned potential PET-MAD and D3 (92 atoms): 133 s on 16 vCPUs (AMD EPYC).", "r²SCAN+rVV10 relaxation of a slab in our DFT code, 5 runs (32 to 92 atoms): 25 to 114 s each on 16 vCPUs (AMD EPYC).", "r²SCAN+rVV10 single point of a slab in our DFT code, 5 runs (32 to 92 atoms): 23 to 227 s each on 16 vCPUs (AMD EPYC, Intel Xeon)."]}